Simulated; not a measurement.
{"defect": "N in place of O", "place": "2.2 Å into the amorphous SiO₂ from interface 1, the metal face, (0001), of Al₀.₂₅Ga₀.₇₅N under SiO₂", "stack": "SiO₂ on the polar faces of Al₀.₂₅Ga₀.₇₅N", "series": ["N on the O site of amorphous SiO₂ in a stack of SiO₂ on the polar faces of Al₀.₂₅Ga₀.₇₅N, by its depth at interface 1, the metal face, (0001), of Al₀.₂₅Ga₀.₇₅N under SiO₂"], "model": "The clean cell has 266 atoms and is 11.5 × 11.5 Å in the plane. It repeats 12 Å of Al₀.₂₅Ga₀.₇₅N and 13 Å of amorphous SiO₂, with no vacuum. In the plane the Al₀.₂₅Ga₀.₇₅N has r²SCAN's lattice constant of GaN (a = 3.184 Å). About a quarter of each plane's cations are Al, at random, but its band edges are an ordered alloy's. The film is one small, fully bonded network of about 2.3 g/cm³, which stands in for the glass. Interface 1 has nine Ga–O and three Al–O bonds to the film. Interface 2 has seven N–Si and four N–Ga bonds to the film, with four Ga atoms in the film beside it. Both faces' bonding was chosen by counting electrons, to fill every bond and to offset the crystal's polarisation. The cell has one threefold Al atom and three threefold O atoms. The cell began with the bonds of a model of SiO₂ on the polar faces of GaN. That is one of 48 networks that were annealed by switching bonds under a model of springs, with six H atoms on chosen sorts of site. The learned potential PET-MAD relaxed the lowest, and r²SCAN chose among eight for a low energy, a clean gap, a small field in the channel and a usual density. The cell was aged until 47 anneals and pushes with PET-MAD proposed nothing that r²SCAN put 0.01 eV lower. r²SCAN then relaxed its atoms and its period. A real interface has many local structures, and this is only one.", "method": "Plane-wave PAW DFT in our DFT code, with waves that fade out about a cutoff of 510 eV and end at 561, the one k-point (¼, ¼, ¼) and 0.01 eV of Gaussian smearing. The meta-GGA r²SCAN and the screened hybrid HSE06 each relaxed all the atoms, at a fixed lattice. The learned potential PET-MAD, which knows no charge, relaxed 96 starts near this site and proposed 14 forms. Rough neutral single points, and then the relaxed states' orbitals, suggested which charges could be stable with the Fermi level between about -1.0 and 5.3 eV on HSE06's scale below. No charge past ±4 was tried, nor past ±2 in a cell that differs from the clean one only by an O atom or an added H. r²SCAN relaxed the likeliest forms, and some that were built by rule, with the charge +3, +2, +1, 0, −1, −2, −3 or −4. In each charge that it held, it also relaxed any new form among the lowest two that another learned potential found from those forms and 32 or more distortions. That search had two rounds, whose starts and forms are counted together, repeats included. The second had more and other distortions, and handed up to twice as many forms to r²SCAN. HSE06 relaxed the lowest of them and further starts, with the charge +3, +2, +1, 0, −1, −2 or −3. Each charge's lowest state was then solved again, in every functional, with a free spin and a search for lower electronic states. A charge counts only if it stays at the defect. Its periodic images are removed by this study's own solution of Komsa and Pasquarello's model, with a Gaussian charge and a fitted dipole between layers of calculated permittivity, lined up at the far atoms. As a check, HSE06 relaxed each state again in a cell of twice the area, without that search. A layer's band edges are calculated apart, in the same functional on a k-mesh, and lined up by the potential at its inner atoms. They are the bulk material's, and lack a thin layer's confinement, though a monolayer's are those of the lone sheet. A crystal's have r²SCAN's shift from spin–orbit coupling, which nothing else has, and a glass's lie in the tails of its bands. No energy has vibrations or temperature.", "known_errors": "Against 10 measured levels of dangling bonds at Si and SiC under SiO₂, HSE06 was 0.58 eV off on average (28% of the gap). That failed our check, as it did no better between like cases than predicting no change. On Si its +1/0 levels were on average 0.31 eV too low (28%), and its 0/−1 levels 0.13 eV too high (12%). On SiC those of a C adatom over a second-layer C, which may not be the measured centre, were 2.01 eV too high (62%). On the hollow site, which was tried afterwards, its +1/0 level was 0.43 eV too low (13%), and its 0/−1 level 0.92 eV too high (28%). Against 46 measured levels of main-group defects in bulk crystals, placed in the middle of such stacks' channels, HSE06 gave a value for 43, and was 0.13 eV off on average (7% of the gap). That missed our marks, but beat predicting no change between like cases. Against 24 measured levels of transition metals placed likewise, HSE06 was 0.18 eV off on average (13% of the gap). That passed our check. Against 9 measured levels in insulators, which are less surely assigned, HSE06 gave a value for 7, and was 0.54 eV off on average (8% of the insulator's calculated gap), mostly too low. That missed our marks, but beat predicting no change between like cases. Against 36 measured valence offsets at insulators, HSE06 was 0.73 eV off on average (36% of their size), mostly too low. That missed our marks, but beat predicting no change between like cases. HSE06's isotropic hyperfine couplings were a median of 22% from 9 measured ones. That missed our marks, but beat predicting no change between like cases. This stack's HSE06 barrier for holes from Al₀.₂₅Ga₀.₇₅N into amorphous SiO₂, at its (0001) face, is 2.27 eV (70%) under one laboratory's measurement. A 4×4 k-mesh moved r²SCAN's formation energies of seven defects by up to 0.03 eV (about 1%) in a stack on Si that is 12 Å wide, and a Si vacancy's by 0.18 eV (about 5%) in one of 11 Å. The search for forms had one round unless the method says two, and it can miss a lower one, above all in a glass. After one round, a harder search put some charge over 0.1 eV lower in r²SCAN in 18 of 70 random defects, by 0.55 eV on average (19% of those formation energies) and up to 1.3. After two, a third round did so in 8 of 50 others, by 0.47 eV on average (23% of those formation energies) and up to 1.0. A state with fewer than two unpaired electrons had our DFT code's light search for lower electronic states, and its standard one lowered none of 180 such states. In 139 defects, VASP's r²SCAN levels on the same structures differed by 0.02 eV on average (0.8% of the first layer's HSE06 gap).", "notes": ["In HSE06 these atoms have left their sites in the clean stack, by up to 2.1 Å: in charge +2, −1 and −2, O154. The energies and levels of such a charge include that rearrangement.", "The defect may have further levels in its own layer's wider gap, since a charge whose orbital lies in the bands of Al₀.₂₅Ga₀.₇₅N can't be kept on it here.", "At a level outside the gap of Al₀.₂₅Ga₀.₇₅N, one of the two charges would in time give its carrier to those bands. It stays at the defect here, since this thin cell's gap is wider or its own atoms hold it."], "conventions": "Edges, levels and orbitals count from each functional's own valence edge of Al₀.₂₅Ga₀.₇₅N, where that layer comes nearest to the defect. A formation energy has the Fermi level there, and exchanges atoms with N₂ molecules and O₂ molecules. Atoms keep their numbers in the clean stack. The near atoms' places count from the defect's centre, with z across the layers. Each is at its periodic image nearest that, so a bond may cross the cell's edge. An IAO charge is an atom's charge in our DFT code's intrinsic atomic orbitals. A distortion includes any shift of whole layers against each other, which so small a cell can exaggerate.", "the_site_in_the_clean_stack_in_HSE06": {"atoms": [{"atom": "O263", "bonds_angstrom": ["Si 1.601", "Si 1.614"], "bond_angles_degrees": [151.6], "iao_charge": -0.93}]}, "band_edges_eV": {"HSE06": {"Al₀.₂₅Ga₀.₇₅N": {"valence": 0.0, "conduction": 3.72}, "amorphous SiO₂": {"valence": -1.0, "conduction": 6.47}}, "HISS": {"Al₀.₂₅Ga₀.₇₅N": {"valence": 0.0, "conduction": 4.6}, "amorphous SiO₂": {"valence": -1.26, "conduction": 7.28}}, "TASK": {"Al₀.₂₅Ga₀.₇₅N": {"valence": 0.0, "conduction": 3.68}, "amorphous SiO₂": {"valence": -0.9, "conduction": 7.59}}, "r²SCAN": {"Al₀.₂₅Ga₀.₇₅N": {"valence": 0.0, "conduction": 2.9}, "amorphous SiO₂": {"valence": -0.74, "conduction": 5.62}}, "G₀W₀ from HSE06, in the bulk crystal, on HSE06's scale, with no like correction to the defect's levels": {"known_error": "G₀W₀'s edges aren't shown to be better than the hybrids'. It has no vertex terms or vibrations, its gap of Si is 1.41 eV, or 26% over the 1.12 measured at room temperature, and a start from r²SCAN made seven crystals' gaps 6 to 15% narrower.", "Al₀.₂₅Ga₀.₇₅N": {"valence": -0.83, "conduction": 3.65}}}, "lowest held charges as the Fermi level rises through the gap of Al₀.₂₅Ga₀.₇₅N": {"HSE06": ["+2", "+1", "0", "−1"], "HISS": ["+2", "+1", "0", "−1"], "TASK": ["+2", "0", "−1"], "r²SCAN": ["+2", "+1", "0", "−1"]}, "U = E(q+1) + E(q−1) − 2E(q), in eV, by q": {"+1": {"HSE06": 0.4, "HISS": 0.41, "TASK": -0.42, "r²SCAN": 0.04}, "0": {"HSE06": 0.04, "HISS": 0.39, "TASK": 0.54, "r²SCAN": 0.34}}, "to_add_to_HSE06's_formation_energies_eV": {"with O from amorphous SiO₂ that is in equilibrium with the element Si": -4.29}, "HSE06's levels beyond that range, without the electronic search, eV": {"+3/+2": -1.37}, "charges_tried_and_not_held": {"HSE06": {"−3": "an electron lay in the stack's own empty states, wholly or in part"}, "r²SCAN": {"+3": "a hole lay in the stack's own filled states, wholly or in part", "−3": "an electron lay in the stack's own empty states, wholly or in part", "−4": "an electron lay in the stack's own empty states, wholly or in part"}}, "agreement_of_the_functionals": {"formation_energies_of_one_sign": "5 of 5"}, "run_times": ["r²SCAN relaxation in our DFT code (266 atoms): 43 s on 16 vCPUs (AMD EPYC).", "search of the defect's forms with the learned potential PET-MAD, 2 runs (266 atoms): 459 to 697 s each on 16 vCPUs (AMD EPYC).", "r²SCAN single point with a search for lower states in our DFT code (266 atoms): 146 s on 16 vCPUs (AMD EPYC).", "r²SCAN rough single points on the proposed forms in our DFT code, 4 runs (266 atoms): 132 to 200 s each on 16 vCPUs (AMD EPYC 9755, Intel Xeon 6975P-C, Intel Xeon Platinum 8488C).", "r²SCAN relaxation in our DFT code, 36 runs (266 atoms): 11 to 31 s each on one H100.", "relaxations with a learned potential, and not DFT, 9 runs (266 atoms): 6 to 16 s each on one shared H100.", "r²SCAN single point with a search for lower states in our DFT code, 6 runs (266 atoms): 12 to 19 s each on one H100.", "HSE06 relaxation in our DFT code, 14 runs (266 to 532 atoms): 18 to 99 s each on one H100.", "HSE06 single point with a search for lower states in our DFT code (266 atoms): 35 s on one H200.", "HSE06 single point with a search for lower states in our DFT code, 10 runs (266 atoms): 38 to 111 s each on one H100.", "HISS single point with a search for lower states in our DFT code, 6 runs (266 atoms): 52 to 73 s each on one H100.", "TASK single point with a search for lower states in our DFT code, 5 runs (266 atoms): 13 to 18 s each on one H100.", "TASK single point with a search for lower states in our DFT code (266 atoms): 122 s on 16 vCPUs (AMD EPYC).", "HSE06 relaxation in our DFT code (532 atoms): 41 s on one H200."]}